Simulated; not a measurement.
{"formula": "CsAg(NO3)2", "space_group": "C2/m", "property": "spin–orbit splittings at the band edges", "method": {"name": "r²SCAN with spin–orbit coupling", "program": "dft", "known_error": "In our tests on 11 semiconductors with no atom heavier than tellurium, r²SCAN's split-off energies were typically 5% under the measured ones (in Carrier and Wei, arXiv:cond-mat/0403409), while its gaps are usually too narrow, and its spin splittings have had only one test against measurement (Sakano et al., arXiv:1205.3005)."}, "notes": ["The bands, and so the gap, were made self-consistent with spin–orbit coupling, with no atom moved.", "The crystal has an inversion, which with time reversal keeps every level twofold, so no band's spins are split.", "Coordinates of k are in the reciprocal axes of the conventional cell.", "The remaining notes are on the crystal's structure and ground state.", "r²SCAN puts Cu's and Ag's filled d levels too high, so such a compound's gap is typically 0.8 to 1.5 eV too narrow, and can close."], "values": {"r²SCAN_gap_without_the_coupling_eV": 3.04, "r²SCAN_gap_with_the_coupling_eV": 3.01, "valence_top_at": "near k = (0.33, 0.5, 0.04)", "conduction_bottom_at": "near k = (0.08, 0.42, 0)", "valence_spin_splitting_meV": 0, "valence_spin_splitting_coefficient_α_eV_Å": 0, "conduction_spin_splitting_meV": 0, "conduction_spin_splitting_coefficient_α_eV_Å": 0}, "structure": {"cell": {"a": 20.633, "b": 5.572, "c": 5.496, "beta": 96.13}, "sites": [["Cs", "4i", 0.0905, 0, 0.286], ["Ag", "4i", 0.3213, 0, 0.1796], ["N", "4i", 0.2597, 0, 0.6617], ["N", "4i", 0.4611, 0, 0.2344], ["O", "4i", 0.2186, 0, 0.8127], ["O", "4i", 0.2408, 0, 0.436], ["O", "4i", 0.3196, 0, 0.7322], ["O", "4i", 0.4786, 0, 0.7414], ["O", "8j", 0.0702, 0.3051, 0.7781]], "relaxed_in": "r²SCAN", "starting_structure": "a calculated one from the Materials Project"}, "ground_state": {"method": "r²SCAN", "program": "dft", "energy_above_hull_meV_per_atom": 0, "magnetic_order": "none"}, "notes_on_the_results": {"notes": ["Without the coupling, neither edge is a threefold level that lies clear of the other bands, so no split-off energy is given."]}, "run_times": {"this_property": ["r²SCAN+SOC single point with band energies (20 atoms, 36 k-points, with a search for the band edges over many further k-points): 17 s on 16 vCPUs (AMD EPYC)."]}}